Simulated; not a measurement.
{"formula": "Y11Pt4Zn9", "space_group": "Cmmm", "property": "orbital make-up of the electronic states", "method": {"name": "r²SCAN, with Löwdin's projections of the states", "program": "our DFT code", "known_error": "In our tests on 61 crystals, our DFT code and VASP agreed within 0.05 eV on a centre and 1 point on a share nine times in ten, but another choice of orbitals often changes a share by 10 to 60% of itself, and typically moves a centre by 0.1 eV, or by 0.3 for an early metal's d and 0.7 for a metal's p."}, "notes": ["Our DFT code projects the states on free atoms' orbitals, made orthogonal by Löwdin's method, and our own script averages over energy, so counts and shares are approximate.", "A shell's centre is the mean energy of the middle 80% of its filled states, over all its element's atoms, and its marks are the means around their 10% and 90% points. Its count includes its share of the bonds, so a formally empty shell has one too.", "In our tests against measurement (in arXiv:1505.05245 and arXiv:2007.11150), r²SCAN put the d states of Zn and Cd 1.6 to 3.2 eV too high.", "Energies are from the Fermi level, and states are counted down to −12 eV, or −17 for Y 4d and Zn 3d. A shell may have gaps between its marks, so its centre is a mean and needn't be a level. Weight in a distant band can pull a mark far out, and the centre too.", "Densities of states are of both spins, and are converged to about 5%, except beside narrow peaks and in dips. Those at the Fermi level are averaged over about 0.1 eV, so beside a steep edge they take in its tail.", "The rest of the states lies in shells that aren't named, such as most elements' outer s, or in no orbital, as between the atoms. Most metals' empty p shells aren't projected on, so their neighbours' counts and shares take in part of that weight.", "The d shell of Y is wide enough to take in part of the neighbours' states, so its weight in the filled states and at the Fermi level can be too high.", "These states are calculated without spin–orbit coupling, which would split Pt 5d."], "values": {"filled_shells": {"Y 4d": {"electrons_per_atom": 2.4, "centre_eV": -2.12, "lower_mark_eV": -4.9, "upper_mark_eV": -0.3}, "Pt 5d": {"electrons_per_atom": 9.0, "centre_eV": -3.71, "lower_mark_eV": -4.6, "upper_mark_eV": -2.8}, "Zn 3d": {"electrons_per_atom": 9.9, "centre_eV": -7.2, "lower_mark_eV": -7.3, "upper_mark_eV": -7.1}}, "states_at_the_fermi_level_per_eV_per_atom": 0.67, "mean_states_per_eV_per_atom_in_ranges_from_the_fermi_level": {"−1.5 to 0 eV": 0.59, "−0.3 to 0 eV": 0.58, "0 to 0.3 eV": 0.71, "0 to 1.5 eV": 0.56}, "shares_at_the_fermi_level_percent": {"Y 4d": 63, "Pt 5d": 3, "Zn 3d": 1, "the rest": 33}, "states_at_the_fermi_level_per_eV_per_atom_of_its_element": {"Y 4d": 0.93, "Pt 5d": 0.14, "Zn 3d": 0.011}}, "structure": {"cell": {"a": 13.908, "b": 20.891, "c": 3.636}, "sites": [["Y", "2a", 0, 0, 0], ["Y", "4g", 0.2804, 0, 0], ["Y", "4i", 0, 0.1699, 0], ["Y", "4i", 0, 0.3628, 0], ["Y", "8p", 0.243, 0.1703, 0], ["Pt", "8q", 0.1484, 0.4042, 0.5], ["Zn", "2c", 0.5, 0, 0.5], ["Zn", "8q", 0.1057, 0.262, 0.5], ["Zn", "8q", 0.1326, 0.0763, 0.5]], "relaxed_in": "r²SCAN", "starting_structure": "a guess, made by putting other elements into a known structure and scaling its cell"}, "ground_state": {"method": "r²SCAN", "program": "our DFT code", "energy_above_hull_meV_per_atom": 48, "magnetic_order": "none"}, "notes_on_the_results": {"notes": ["Within 1.5 eV of the Fermi level the density of states, per eV and atom and averaged over about 0.1 eV, is highest (0.73) at +0.20 eV. Within 1.5 eV of the Fermi level it is lowest (0.43) at the lower end of that range."]}, "run_times": {"this_property": ["Our DFT code, r²SCAN single point with density of states (24 atoms, 90 k-points, 648-point k-mesh for the density of states): 3.4 min on 16 vCPUs (Intel Xeon)."]}}